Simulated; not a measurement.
{"formula": "Sn3WO6", "space_group": "C2/c", "property": "Raman spectrum", "method": {"name": "harmonic modes at Γ, from force constants by displacements in r²SCAN+rVV10, and Born charges and Raman tensors by perturbation theory in r²SCAN, with Placzek's formula for a powder's areas at 532 nm and 300 K, off resonance", "program": "The DFT code, with our own scripts for the modes, their symmetries and their areas", "known_error": "In our tests on 40 insulators, half of 110 measured Raman lines were met within 1.4%, and nine in ten within 7%; the line of largest area was the one that is measured strongest in 8 of 10 crystals (whose spectra we took from memory), and no efficiency was set against a measured one."}, "notes": ["Strongest means of largest area. Widths aren't calculated, and a narrow line may stand taller.", "Only a few kinds of bond are examined in naming a mode's motion, so it may also stretch others.", "The values leave out spin–orbit coupling.", "The remaining notes are on the crystal's structure and ground state.", "The gap in r²SCAN+rVV10 is typically 20 to 30% too narrow, by our tests."], "caution": "Some of these results are doubtful; see the notes after them.", "structure": {"cell": {"a": 12.684, "b": 8.04, "c": 13.693, "beta": 111.49}, "sites": [["Sn", "8f", 0.0733, 0.1262, 0.1171], ["Sn", "8f", 0.1624, 0.4364, 0.3721], ["Sn", "8f", 0.1668, 0.1494, 0.8844], ["W", "8f", 0.0792, 0.3689, 0.5913], ["O", "8f", 0.0441, 0.1453, 0.5432], ["O", "8f", 0.0455, 0.4004, 0.0796], ["O", "8f", 0.0634, 0.3568, 0.8799], ["O", "8f", 0.1707, 0.3417, 0.722], ["O", "8f", 0.1869, 0.3926, 0.5307], ["O", "8f", 0.2101, 0.1407, 0.0596]], "relaxed_in": "r²SCAN+rVV10", "starting_structure": "a calculated one from the Materials Project"}, "values": {"lines_allowed_by_symmetry": 60, "strongest_line_cm-1": 893, "strongest_line_percent_of_area": 22, "strongest_line_efficiency_1e-9_per_cm_per_sr": 1500, "total_efficiency_1e-9_per_cm_per_sr": 6800, "lines": [{"frequency_cm-1": 43, "symmetry": "Bg", "area_percent_of_strongest": null, "kinetic_energy_and_motion": "Sn 80%"}, {"frequency_cm-1": 47, "symmetry": "Ag", "area_percent_of_strongest": null, "kinetic_energy_and_motion": "Sn 82%"}, {"frequency_cm-1": 60, "symmetry": "Bg", "area_percent_of_strongest": 1, "kinetic_energy_and_motion": "Sn 92%"}, {"frequency_cm-1": 64, "symmetry": "Ag", "area_percent_of_strongest": 4, "kinetic_energy_and_motion": "Sn 94%"}, {"frequency_cm-1": 74, "symmetry": "Bg", "area_percent_of_strongest": 1, "kinetic_energy_and_motion": "Sn 81%, O 15%"}, {"frequency_cm-1": 74, "symmetry": "Ag", "area_percent_of_strongest": 43, "kinetic_energy_and_motion": "Sn 76%, O 19%"}, {"frequency_cm-1": 81, "symmetry": "Ag", "area_percent_of_strongest": 3, "kinetic_energy_and_motion": "Sn 77%, W 16%"}, {"frequency_cm-1": 83, "symmetry": "Bg", "area_percent_of_strongest": 17, "kinetic_energy_and_motion": "Sn 74%, W 19%"}, {"frequency_cm-1": 91, "symmetry": "Ag", "area_percent_of_strongest": 19, "kinetic_energy_and_motion": "Sn 66%, W 26%"}, {"frequency_cm-1": 96, "symmetry": "Bg", "area_percent_of_strongest": 2, "kinetic_energy_and_motion": "Sn 70%, W 22%"}, {"frequency_cm-1": 101, "symmetry": "Bg", "area_percent_of_strongest": "<1", "kinetic_energy_and_motion": "Sn 77%, O 17%"}, {"frequency_cm-1": 103, "symmetry": "Ag", "area_percent_of_strongest": 4, "kinetic_energy_and_motion": "Sn 43%, W 36%, O 20%"}, {"frequency_cm-1": 106, "symmetry": "Ag", "area_percent_of_strongest": 4, "kinetic_energy_and_motion": "Sn 82%"}, {"frequency_cm-1": 115, "symmetry": "Bg", "area_percent_of_strongest": "<1", "kinetic_energy_and_motion": "W 49%, Sn 43%"}, {"frequency_cm-1": 126, "symmetry": "Ag", "area_percent_of_strongest": 3, "kinetic_energy_and_motion": "Sn 68%, W 17%, O 15%"}, {"frequency_cm-1": 126, "symmetry": "Bg", "area_percent_of_strongest": "<1", "kinetic_energy_and_motion": "Sn 66%, W 17%, O 17%"}, {"frequency_cm-1": 138, "symmetry": "Ag", "area_percent_of_strongest": 6, "kinetic_energy_and_motion": "O 40%, W 33%, Sn 27%"}, {"frequency_cm-1": 148, "symmetry": "Bg", "area_percent_of_strongest": 9, "kinetic_energy_and_motion": "O 39%, W 37%, Sn 24%"}, {"frequency_cm-1": 160, "symmetry": "Ag", "area_percent_of_strongest": 1, "kinetic_energy_and_motion": "Sn 67%, O 17%, W 16%"}, {"frequency_cm-1": 166, "symmetry": "Bg", "area_percent_of_strongest": 4, "kinetic_energy_and_motion": "Sn 57%, O 22%, W 20%"}, {"frequency_cm-1": 168, "symmetry": "Bg", "area_percent_of_strongest": "<1", "kinetic_energy_and_motion": "Sn 72%, O 19%"}, {"frequency_cm-1": 171, "symmetry": "Ag", "area_percent_of_strongest": 17, "kinetic_energy_and_motion": "Sn 56%, W 23%, O 21%"}, {"frequency_cm-1": 186, "symmetry": "Ag", "area_percent_of_strongest": 31, "kinetic_energy_and_motion": "O 49%, Sn 48%"}, {"frequency_cm-1": 187, "symmetry": "Bg", "area_percent_of_strongest": 7, "kinetic_energy_and_motion": "O 61%, Sn 32%"}, {"frequency_cm-1": 195, "symmetry": "Bg", "area_percent_of_strongest": "<1", "kinetic_energy_and_motion": "Sn 58%, O 31%"}, {"frequency_cm-1": 208, "symmetry": "Ag", "area_percent_of_strongest": 2, "kinetic_energy_and_motion": "O 74%, Sn 24%"}, {"frequency_cm-1": 218, "symmetry": "Ag", "area_percent_of_strongest": 16, "kinetic_energy_and_motion": "Sn 47%, O 43%"}, {"frequency_cm-1": 222, "symmetry": "Bg", "area_percent_of_strongest": 5, "kinetic_energy_and_motion": "O 65%, Sn 26%"}, {"frequency_cm-1": 239, "symmetry": "Ag", "area_percent_of_strongest": 13, "kinetic_energy_and_motion": "W 48%, O 38%"}, {"frequency_cm-1": 251, "symmetry": "Bg", "area_percent_of_strongest": 4, "kinetic_energy_and_motion": "O 50%, W 33%, Sn 17%"}, {"frequency_cm-1": 261, "symmetry": "Bg", "area_percent_of_strongest": 4, "kinetic_energy_and_motion": "O 93%; bends WO₅ groups"}, {"frequency_cm-1": 270, "symmetry": "Ag", "area_percent_of_strongest": 3, "kinetic_energy_and_motion": "O 91%; bends WO₅ groups"}, {"frequency_cm-1": 276, "symmetry": "Bg", "area_percent_of_strongest": "<1", "kinetic_energy_and_motion": "O 83%; bends WO₅ groups"}, {"frequency_cm-1": 292, "symmetry": "Ag", "area_percent_of_strongest": 14, "kinetic_energy_and_motion": "O 89%; bends WO₅ groups"}, {"frequency_cm-1": 333, "symmetry": "Ag", "area_percent_of_strongest": "<1", "kinetic_energy_and_motion": "O 98%; stretches Sn–O"}, {"frequency_cm-1": 334, "symmetry": "Bg", "area_percent_of_strongest": "<1", "kinetic_energy_and_motion": "O 98%; stretches Sn–O"}, {"frequency_cm-1": 346, "symmetry": "Bg", "area_percent_of_strongest": 8, "kinetic_energy_and_motion": "O 97%; bends WO₅ groups"}, {"frequency_cm-1": 352, "symmetry": "Ag", "area_percent_of_strongest": 9, "kinetic_energy_and_motion": "O 97%; bends WO₅ groups"}, {"frequency_cm-1": 368, "symmetry": "Bg", "area_percent_of_strongest": 3, "kinetic_energy_and_motion": "O 92%; bends WO₅ groups"}, {"frequency_cm-1": 368, "symmetry": "Ag", "area_percent_of_strongest": 12, "kinetic_energy_and_motion": "O 92%; bends WO₅ groups"}, {"frequency_cm-1": 379, "symmetry": "Bg", "area_percent_of_strongest": "<1", "kinetic_energy_and_motion": "O 96%; stretches Sn–O"}, {"frequency_cm-1": 381, "symmetry": "Ag", "area_percent_of_strongest": 1, "kinetic_energy_and_motion": "O 98%; stretches Sn–O"}, {"frequency_cm-1": 406, "symmetry": "Bg", "area_percent_of_strongest": "<1", "kinetic_energy_and_motion": "O 92%; bends WO₅ groups"}, {"frequency_cm-1": 406, "symmetry": "Ag", "area_percent_of_strongest": 10, "kinetic_energy_and_motion": "O 91%; bends WO₅ groups"}, {"frequency_cm-1": 442, "symmetry": "Bg", "area_percent_of_strongest": 2, "kinetic_energy_and_motion": "O 97%; bends WO₅ groups"}, {"frequency_cm-1": 442, "symmetry": "Ag", "area_percent_of_strongest": 16, "kinetic_energy_and_motion": "O 97%; bends WO₅ groups"}, {"frequency_cm-1": 455, "symmetry": "Ag", "area_percent_of_strongest": 1, "kinetic_energy_and_motion": "O 96%; stretches Sn–O"}, {"frequency_cm-1": 458, "symmetry": "Bg", "area_percent_of_strongest": "<1", "kinetic_energy_and_motion": "O 96%; stretches Sn–O"}, {"frequency_cm-1": 523, "symmetry": "Ag", "area_percent_of_strongest": 4, "kinetic_energy_and_motion": "O 95%; bends WO₅ groups"}, {"frequency_cm-1": 523, "symmetry": "Bg", "area_percent_of_strongest": 1, "kinetic_energy_and_motion": "O 95%; bends WO₅ groups"}, {"frequency_cm-1": 576, "symmetry": "Ag", "area_percent_of_strongest": 13, "kinetic_energy_and_motion": "O 97%; stretches W–O antisymmetrically"}, {"frequency_cm-1": 579, "symmetry": "Bg", "area_percent_of_strongest": 1, "kinetic_energy_and_motion": "O 97%; stretches W–O antisymmetrically"}, {"frequency_cm-1": 616, "symmetry": "Bg", "area_percent_of_strongest": 5, "kinetic_energy_and_motion": "O 96%; stretches W–O antisymmetrically"}, {"frequency_cm-1": 617, "symmetry": "Ag", "area_percent_of_strongest": 3, "kinetic_energy_and_motion": "O 96%; stretches W–O antisymmetrically"}, {"frequency_cm-1": 670, "symmetry": "Ag", "area_percent_of_strongest": 6, "kinetic_energy_and_motion": "O 98%; stretches W–O antisymmetrically"}, {"frequency_cm-1": 676, "symmetry": "Bg", "area_percent_of_strongest": "<1", "kinetic_energy_and_motion": "O 98%; stretches W–O antisymmetrically"}, {"frequency_cm-1": 752, "symmetry": "Ag", "area_percent_of_strongest": 7, "kinetic_energy_and_motion": "O 93%; stretches W–O"}, {"frequency_cm-1": 791, "symmetry": "Bg", "area_percent_of_strongest": 1, "kinetic_energy_and_motion": "O 95%; stretches W–O"}, {"frequency_cm-1": 893, "symmetry": "Ag", "area_percent_of_strongest": 100, "kinetic_energy_and_motion": "O 96%; stretches W–O"}, {"frequency_cm-1": 906, "symmetry": "Bg", "area_percent_of_strongest": 1, "kinetic_energy_and_motion": "O 95%; stretches W–O"}], "optical_modes_by_where_symmetry_allows_them": {"Raman": "30Ag + 30Bg", "infrared": "29Au + 28Bu"}, "mean_electronic_permittivity": 5.68}, "ground_state": {"method": "r²SCAN+rVV10", "program": "dft", "energy_above_hull_meV_per_atom": 35, "magnetic_order": "none"}, "notes_on_the_results": {"notes": ["Its lines under 50 cm⁻¹ aren't counted among the strongest, in the shares or in the efficiencies. They lie close to the laser's own line, and their areas go nearly as the inverse square of an unsure frequency. As calculated, and in percent of the strongest line above 50 cm⁻¹, those areas are 10 at 43 and 6 at 47 cm⁻¹.", "In the vibration at 893 cm⁻¹, with the largest move of an atom taken as 0.1 Å, the first-order changes of length include +0.02 to +0.11 Å for W–O (1.75 to 1.99 Å long, and changing most at 1.75) and −0.03 to 0.00 Å for Sn–O (2.11 to 2.38 Å long, and changing most at 2.11).", "For the three strongest lines above 50 cm⁻¹, the sites with at least 15% of the kinetic energy are: O4 (68%) in the Ag line at 893 cm⁻¹; Sn2 (33%), Sn3 (23%) and Sn1 (20%) in the Ag line at 74 cm⁻¹; O4 (27%), Sn2 (25%) and Sn3 (19%) in the Ag line at 186 cm⁻¹. An element's sites are numbered in the structure's order.", "With a least direct gap of only 2.10 eV in r²SCAN+rVV10, the Raman strengths are rough, and in our test a gap of 1.2 eV gave ZnO the wrong strongest line. They grow fast as a gap narrows, so any error in the gap shows in them, and a laser of 2.33 eV that is near the real gap, or above it, gives other strengths, by resonance.", "A separate calculation of its harmonic spectrum, by frozen waves, found no imaginary mode at its own wavevectors."]}, "run_times": {"this_property": ["r²SCAN+rVV10 finite-difference Γ-point phonons with their ground state (40 atoms, 30 k-points): 22 min on 16 vCPUs (AMD EPYC).", "r²SCAN DFPT permittivity and Born charges with their ground state (40 atoms, 30 k-points, further k-points of its own for the field's response): 68 s on 16 vCPUs (AMD EPYC).", "r²SCAN DFPT Raman tensors and χ⁽²⁾ with their ground state (40 atoms, 18 k-points, further k-points of its own for the field's response): 18 min on 16 vCPUs (AMD EPYC).", "Together these used 11 vCPU-hours."]}}